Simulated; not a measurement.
{"formula": "Na6FeBr2Cl6", "space_group": "Fm-3m", "property": "magnetic ordering temperature, exchange couplings and magnons", "method": {"name": "r²SCAN+U+rVV10 (U = 2.5 eV on Fe) fit to collinear orders' energies, with a classical Monte Carlo", "program": "The DFT code and UppASD 6.0.2", "known_error": "On oxides and fluorides with a U it was mostly too low, and came within a quarter of the measured ordering temperature for 7 of 9 in our first test but only 1 of 11 in a second, where it gave 0.1 to 2 times the measured one, and it was far too high for a ferromagnetic iodide."}, "notes": ["These values belong to the calculated collinear order, which may well not be the real one, and another order would have others.", "The couplings are from the energies of collinear orders, with the relaxed crystal held. 11 runs were made, in cells of up to 60 atoms. The k-meshes have 8 to 16 points.", "The Curie–Weiss temperature is much rougher than an ordering temperature, and can have the wrong sign where couplings compete.", "A coupling's neighbours are the number of such pairs that an atom of its first site has, on average.", "With the same couplings, quantum spins S would have mean-field and Curie–Weiss temperatures (S + 1)/S times as large as these classical ones.", "With a U the couplings and magnons may still be too strong. Classical spins order too low, which can hide that in the temperature.", "The remaining notes are on the crystal's structure and ground state.", "In our tests on five chlorides and bromides, the gap in r²SCAN with a U was up to 1.5 eV too narrow.", "r²SCAN+U+rVV10 can choose the wrong magnetic order, or give one to a crystal that really has none."], "caution": "Some of these results are doubtful; see the notes after them.", "values": {"neel_temperature_K": 0.32, "mean_field_temperature_K": 0.74, "curie_weiss_temperature_K": -1.9, "model_keeps_the_order": null, "magnon_bandwidth_meV": null, "mean_spins_with_what_they_induce_μB": {"Fe": 4.0}, "chief_couplings": [{"pair": "Fe–Fe", "distance_Å": 7.95, "neighbours": 2, "spins": "opposed", "J_meV": -0.05}, {"pair": "Fe–Fe", "distance_Å": 7.97, "neighbours": 2, "spins": "opposed", "J_meV": -0.05}, {"pair": "Fe–Fe", "distance_Å": 7.97, "neighbours": 8, "spins": "half opposed", "J_meV": -0.04}]}, "structure": {"cell": {"a": 11.272}, "sites": [["Na", "24d", 0, 0.25, 0.25], ["Fe", "4a", 0, 0, 0], ["Br", "8c", 0.25, 0.25, 0.25], ["Cl", "24e", 0.2245, 0, 0]], "relaxed_in": "r²SCAN+U+rVV10 (U = 2.5 eV on Fe)", "starting_structure": "a calculated one, made by putting other elements into a structure from the Materials Project or the Crystallography Open Database and relaxing it with the learned potential PET-OMat"}, "ground_state": {"method": "r²SCAN+U+rVV10", "program": "dft", "energy_above_hull_meV_per_atom": 18, "magnetic_order": "antiferromagnetic", "kind_of_order_is_decided_in_this_method": false}, "notes_on_the_results": {"notes": ["They are fitted to E = −Σ J e·e over pairs of unit vectors, so a positive J favours parallel spins. There are 3 couplings, out to 8.0 Å, which take in those of longer bonds. The fit misses the energies by 0.00 meV per spin, where those energies span 0.34 meV per spin.", "All of one atom's couplings add up to: Fe +0.19 meV. In such a sum each counts as positive where it favours this order. In the model, parallel spins lie 0.34 meV per spin above this order, with the structure held.", "Cooled in UppASD, the model ends in another collinear order, under 0.01 meV per spin below this order. That gain is 0.8% of the cooled state's energy. In that state the Fe–Fe pairs at 7.97 Å that are opposed in this order have a mean cosine of +0.33, and the Fe–Fe pairs at 7.97 Å that are parallel in this order have a mean cosine of −1.00. The gain is under twice what the fit misses its own energies by, so it doesn't show which state is really lower.", "In a classical Monte Carlo (UppASD) the cooled state orders at 0.32 K, against 0.74 K in mean field. That state isn't the collinear order that was calculated, but is nearly level with it and has no net moment either, so its temperatures are taken for the crystal's. In one direction its order has next to no stiffness, since its layers or chains are hardly coupled or since couplings cancel, and a lone layer or chain of such spins never quite orders. So the Monte Carlo's figure is only an estimate: the temperature at which the order spreads across the finite sample that was simulated, or across one of its layers. Whether and where the real crystal orders would depend on its anisotropy and on quantum fluctuations, which are left out. Couplings that oppose this order cancel 45% of those that favour it. The Monte Carlo's figure is sensitive to errors in that share.", "The remaining notes are on the crystal's structure and ground state.", "The magnetic order is undecided, since the lowest states are too close to rank with confidence. The spins lie 8.0 Å or more apart and hardly couple, so they would be paramagnetic at all but the lowest temperatures.", "The gap depends on the order: in r²SCAN+U+rVV10 and on the same k-points, another state, with a net moment of 4.0 μB per formula unit, has a gap that is 0.07 eV narrower."]}, "run_times": {"this_property": ["r²SCAN+U+rVV10 single point, 11 runs (spin-polarised): from 13 s to 43 s (both of those: 60 atoms, 8 k-points) on 16 vCPUs, summing to 4.2 min.", "UppASD, classical Heisenberg Monte Carlo temperature scan with the model's ground state (2 spins and 12 couplings per cell, supercells of some thousands of spins): 44 s on 16 vCPUs (AMD EPYC).", "Together these used 79 vCPU-minutes."]}}